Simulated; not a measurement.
{"formula": "SrMg2PtAu", "space_group": "I4mm", "property": "surface energy and work function", "of": {"face": "(1 0 1)", "terminations": ["Mg, with Au at 0.59 Å beneath it as cut", "Sr, with Mg at 1.06 Å beneath it as cut"]}, "method": {"name": "r²SCAN on a slab", "program": "dft", "known_error": "In our r²SCAN tests, work functions were 0.2 eV too low on average and up to 0.7 (37 faces of 16 crystals), and five elements' mean surface energies within 21% of measurement; compounds' are untested."}, "notes": ["The surface stress is rough: in our test on one face of a metal, it went from 0.8 to 1.9 N/m with the mesh and the thickness.", "The cut breaks 14.4 Sr–Mg (3.62 to 3.82 Å), 7.2 Mg–Mg (3.05 Å), 7.2 Sr–Au (3.36 Å), 7.2 Sr–Pt (3.33 Å), 3.6 Mg–Au (2.78 Å) and 3.6 Mg–Pt (2.67 Å) bonds per nm², for the two new faces together.", "The slab's two sides differ, so its energy and stress are their means, and any pair of numbers is in the order of the terminations.", "The slab is bare and stoichiometric. A learned potential (PET-OMat) chose its cut and starting positions, from which r²SCAN relaxed it, with its middle held. A reconstruction may have been missed, and no other thickness was tried.", "The values leave out spin–orbit coupling."], "structure": {"cell": {"a": 4.319, "c": 12.112}, "sites": [["Sr", "2a", 0, 0, 0], ["Mg", "4b", 0, 0.5, 0.2403], ["Pt", "2a", 0, 0, 0.6106], ["Au", "2a", 0, 0, 0.3845]], "relaxed_in": "r²SCAN", "starting_structure": "a calculated one from the Open Quantum Materials Database", "slab": {"atoms": 20, "thickness_A": 16.3, "surface_cell": {"a": 4.32, "b": 6.78, "gamma": 108.6}}}, "values": {"mean_surface_energy_J_per_m2": 0.96, "work_function_eV": [3.52, 2.42], "mean_tensile_surface_stress_averaged_over_directions_N_per_m": 0.6, "outer_atoms_move_out_from_slab_middle_A": [{"Mg": -0.15}, {"Sr": -0.27}]}, "ground_state": {"method": "r²SCAN", "program": "dft", "energy_above_hull_meV_per_atom": 10, "magnetic_order": "none"}, "notes_on_the_results": {"notes": ["Another cut of this face gives 0.94 J/m², as the mean of its two sides."]}, "run_times": {"this_property": ["The learned potential PET-OMat, first guess at the structure, which DFT may not use (5 atoms): 11 s on 4 vCPUs (AMD EPYC).", "The learned potential PET-OMat, screening and relaxations of candidate slabs, 3 runs (at most 112 atoms): from 29 s (1 face) to 1.8 min (12 faces) on 16 vCPUs, summing to 3.0 min.", "r²SCAN relaxation in a fixed cell, 5 runs (cell with vacuum): from 12 s (15 atoms, 81 k-points, 4 steps) to 2.7 min (40 atoms, 27 k-points, 5 steps) on 16 vCPUs, summing to 6.1 min.", "r²SCAN single point, 7 runs: from 12 s (15 atoms, 169 k-points, cell with vacuum) to 75 s (20 atoms, 104 k-points, cell with vacuum) on 16 vCPUs, summing to 5.1 min.", "r²SCAN single point, 3 runs (5 atoms): from 80 s (1,859 k-points) to 2.4 min (1,716 k-points) on 4 vCPUs (Intel Xeon), summing to 6.0 min.", "Together these used 4.2 vCPU-hours.", "These runs were for 5 cuts of its faces together."]}}